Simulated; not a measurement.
{"material": "Au", "space_group": "Fm-3m (225)", "method": "Plane-wave PAW DFT in our DFT code, on a perfect, fully ordered crystal, which may really be disordered, or stable only at another pressure or temperature. The main method, r²SCAN, relaxed it at 0 K within its space group, and searched its primitive cell for a lower electronic or magnetic state. Its Fermi surface is in r²SCAN, PBEsol, LAK (the meta-GGA of Lebeda, Aschebrock and Kümmel), HSE06 and r²SCAN with spin–orbit coupling, all from that structure and any moments, with no further search. Spin–orbit coupling is left out unless it's named. The interpolated bands were cut into sheets at a row of energies, for a thermal mean at 295 K, and Chambers's formula was summed over the electrons' semiclassical orbits on them, without magnetic breakdown. Except in any section on phonons, the scattering isn't calculated. Every state is assumed to have either the same mean free path λ or the same relaxation time, whose size then cancels from the weak-field Hall coefficient.", "definitions": "The Hall tensor R is that of E = (R B) × J, and is negative for electrons. Its mean is a third of its trace. The Hall density is 1/|eR|, from that mean, and counts the carriers only for a single round pocket. ρλ is the resistivity times an equal path, and its mean is that of the mean conductivity. The Hall mobility is the size of the mean R over the mean resistivity, so in an anisotropic metal it mixes directions. It's left out where the anisotropy is extreme, or puts it above the mobility for every choice of axes. The ballistic conductance is per area of the named plane. x lies along a, y in the plane of a and b, and z at right angles to both.", "tests": "Our tests, as shares of a Hall tensor's largest component (or of 0.5e-10 m³/C, if that is more), for assumed scattering: in the main method, finer meshes and sheets moved about 4,000 metals' tensors at 0 K by a median 0.3%, about one in 100 by over 10%, and the worst by 56%. Our own sum over the triangles stands in for the orbits where the usual sheets failed, where ρλ differs over tenfold between directions, or where the tensors at 0 and 295 K lie very far apart. In PBEsol, VASP with BoltzTraP2 repeated 131 cells of up to 8 atoms within a median 2.5% for equal paths and 5% for equal times, though a tenth were over about 20% off, and the worst 73%. The finer settings moved the mean transverse magnetoresistance at 100 T nm by a median 0.3% of itself and up to 20%, where it's over 0.001%. HSE06's k-mesh is twice as coarse as the others', and neither it nor the phonons' meshes were tested.", "lab_check": "Our Hall coefficients missed their lab check, which was fixed beforehand for equal paths. In 16 nonmagnetic elements at room temperature, the main method's differed from the measured ones by a median 59%, and had the wrong sign in 5 of the 14 that aren't near zero. For equal times they differed by 41%, with one of those signs wrong and another value near zero, and with the phonons' own scattering by 24% (in 15), with none wrong. Most of the measurements were taken at second hand, and one doubtful one was left out.", "series": ["Elemental metals: Hall coefficients"], "with_the_phonons'_scattering": {"method": "The linearised Boltzmann equation was solved at 295 K, at each functional's own 0 K lattice and without spin–orbit coupling, with harmonic phonons and their couplings from density-functional perturbation theory. It leaves out thermal expansion, anharmonicity, defects and all other scattering. The mean free path is ρλ over the resistivity, averaged over three axes.", "by_method": {"r²SCAN": {"Hall_coefficient_1e-10_m3_C": -0.805, "resistivity_uohm_cm": 2.82, "mean_free_path_nm": 30.3, "Hall_mobility_cm2_V_s": 29.0, "cell_lengths_A": [4.124, 4.124, 4.124]}, "PBEsol": {"Hall_coefficient_1e-10_m3_C": -0.72, "resistivity_uohm_cm": 2.35, "mean_free_path_nm": 35.6, "Hall_mobility_cm2_V_s": 31.0, "cell_lengths_A": [4.083, 4.083, 4.083]}, "RPBE": {"Hall_coefficient_1e-10_m3_C": -0.857, "resistivity_uohm_cm": 3.29, "mean_free_path_nm": 26.8, "Hall_mobility_cm2_V_s": 26.0, "cell_lengths_A": [4.198, 4.198, 4.198]}}, "the_resistivity's_lab_check": "This method passed its lab check on elemental metals. At room temperature the main method differed from the measured phonon-limited resistivities of 7 nonmagnetic cubic metals by 8% on average (6 too low), and gave no value for one hexagonal one. In the one magnet, whose scattering by spins it leaves out, it was 55% too low. It differed from less certain values for Ru by 13% on average (all too low)."}, "Hall_coefficient_at_295_K_for_assumed_scattering_1e-10_m3_C": {"r²SCAN": {"equal_mean_free_paths": -0.699, "equal_relaxation_times": -0.841}, "PBEsol": {"equal_mean_free_paths": -0.657, "equal_relaxation_times": -0.801}, "LAK": {"equal_mean_free_paths": -0.742, "equal_relaxation_times": -0.885}, "HSE06": {"equal_mean_free_paths": -0.663, "equal_relaxation_times": -0.791}, "r²SCAN with spin–orbit coupling": {"equal_mean_free_paths": -0.66, "equal_relaxation_times": -0.776}}, "its_mean_for_equal_paths": {"sign": "All 5 methods with a value have it negative, though they share that assumption.", "range_across_methods_1e-10_m3_C": 0.085, "as_percent_of_their_mean_size": 12.0}, "from_that_mean": {"r²SCAN": {"sign": "as of electrons", "Hall_density_1e22_per_cm3": 8.93, "Hall_density_per_atom": 1.57, "Hall_mobility_for_each_nm_of_path_cm2_V_s": 0.82}, "PBEsol": {"sign": "as of electrons", "Hall_density_1e22_per_cm3": 9.5, "Hall_density_per_atom": 1.67, "Hall_mobility_for_each_nm_of_path_cm2_V_s": 0.77}, "LAK": {"sign": "as of electrons", "Hall_density_1e22_per_cm3": 8.41, "Hall_density_per_atom": 1.48, "Hall_mobility_for_each_nm_of_path_cm2_V_s": 0.872}, "HSE06": {"sign": "as of electrons", "Hall_density_1e22_per_cm3": 9.42, "Hall_density_per_atom": 1.65, "Hall_mobility_for_each_nm_of_path_cm2_V_s": 0.773}, "r²SCAN with spin–orbit coupling": {"sign": "as of electrons", "Hall_density_1e22_per_cm3": 9.45, "Hall_density_per_atom": 1.66, "Hall_mobility_for_each_nm_of_path_cm2_V_s": 0.774}}, "by_band_in_r²SCAN_for_equal_paths": {"about": "The bands near the Fermi level, upwards in energy, but for those with next to no part. Two that a screw axis sticks together on a face of the zone count as one.", "bands": [{"percent_of_the_conductivity": 100.0, "part_of_the_mean_Hall_coefficient_1e-10_m3_C": -0.699}]}, "magnetoresistance": {"about": "The rise of the resistivity in a field, in % and to no finer than 0.001, for equal paths. It depends only on the field times the path. A mean is over fields and currents along x, y and z. These values have no lab check.", "transverse_mean": {"r²SCAN": {"100 T nm": 0.042, "1000 T nm": 2.5}, "PBEsol": {"100 T nm": 0.042, "1000 T nm": 2.7}, "LAK": {"100 T nm": 0.042, "1000 T nm": 2.3}, "HSE06": {"100 T nm": 0.041, "1000 T nm": 2.5}, "r²SCAN with spin–orbit coupling": {"100 T nm": 0.043, "1000 T nm": 2.7}}, "longitudinal_mean": {"r²SCAN": {"100 T nm": 0.082, "1000 T nm": 4.9}, "PBEsol": {"100 T nm": 0.084, "1000 T nm": 5.4}, "LAK": {"100 T nm": 0.082, "1000 T nm": 4.4}, "HSE06": {"100 T nm": 0.082, "1000 T nm": 5.1}, "r²SCAN with spin–orbit coupling": {"100 T nm": 0.083, "1000 T nm": 5.3}}}, "Fermi_surface": {"r²SCAN": {"rho_lambda_1e-16_ohm_m2": 8.52, "mean_speed_1e5_m_s": 14.5, "ballistic_conductance_1e15_S_m2": {"(001)": 0.867, "(110)": 0.903, "(111)": 0.845}}, "PBEsol": {"rho_lambda_1e-16_ohm_m2": 8.54, "mean_speed_1e5_m_s": 13.5, "ballistic_conductance_1e15_S_m2": {"(001)": 0.864, "(110)": 0.9, "(111)": 0.84}}, "LAK": {"rho_lambda_1e-16_ohm_m2": 8.51, "mean_speed_1e5_m_s": 15.0, "ballistic_conductance_1e15_S_m2": {"(001)": 0.87, "(110)": 0.905, "(111)": 0.85}}, "HSE06": {"rho_lambda_1e-16_ohm_m2": 8.57, "mean_speed_1e5_m_s": 16.6, "ballistic_conductance_1e15_S_m2": {"(001)": 0.857, "(110)": 0.898, "(111)": 0.844}}, "r²SCAN with spin–orbit coupling": {"rho_lambda_1e-16_ohm_m2": 8.54, "mean_speed_1e5_m_s": 13.7, "ballistic_conductance_1e15_S_m2": {"(001)": 0.865, "(110)": 0.9, "(111)": 0.841}}}, "at_0_K": {"Hall_coefficient_1e-10_m3_C": {"r²SCAN": {"equal_mean_free_paths": -0.698, "equal_relaxation_times": -0.841}}, "largest_change_of_a_component_with_finer_meshes_and_sheets_in_r²SCAN": {"equal_mean_free_paths": {"1e-10_m3_C": 0.0, "percent_of_the_largest_component": 0.0}, "equal_relaxation_times": {"1e-10_m3_C": 0.0, "percent_of_the_largest_component": 0.0}}}, "copper_calculated_likewise": {"Hall_coefficient_at_295_K_1e-10_m3_C": {"with_the_phonons'_scattering": {"r²SCAN": -0.399, "PBEsol": -0.389, "RPBE": -0.477}, "equal_mean_free_paths": {"r²SCAN": -0.357, "PBEsol": -0.358, "LAK": -0.35, "HSE06": -0.375}, "equal_relaxation_times": {"r²SCAN": -0.452, "PBEsol": -0.453, "LAK": -0.444, "HSE06": -0.472}}, "transverse_magnetoresistance_at_100_T_nm_percent": {"r²SCAN": 0.027, "PBEsol": 0.027, "LAK": 0.027, "HSE06": 0.028}}, "structure_in_r²SCAN": {"conventional_cell": {"lengths_A": [4.1245, 4.1245, 4.1245], "angles_deg": [90.0, 90.0, 90.0]}, "primitive_vectors_A": [[0.0, 2.0622, 2.0622], [2.0622, 0.0, 2.0622], [2.0622, 2.0622, 0.0]], "fractional_sites": [["Au", 0.0, 0.0, 0.0]]}, "run_times": ["r²SCAN relaxation of the crystal, with a search for lower electronic states, in our DFT code (1 atoms): 16 s on 16 vCPUs (AMD EPYC).", "r²SCAN Fermi sheets at 295 K, with their orbits in a magnetic field, in our DFT code (1 atoms): 47 s on 16 vCPUs (Intel Xeon).", "r²SCAN Fermi sheets at 0 K, with their orbits in a magnetic field, in our DFT code, 2 runs (1 atoms): 11 to 12 s each on 16 vCPUs (AMD EPYC, Intel Xeon).", "PBEsol Fermi sheets at 295 K, with their orbits in a magnetic field, in our DFT code (1 atoms): 18 s on 16 vCPUs (AMD EPYC).", "LAK Fermi sheets at 295 K, with their orbits in a magnetic field, in our DFT code (1 atoms): 28 s on 16 vCPUs (AMD EPYC).", "HSE06 Fermi sheets at 295 K, with their orbits in a magnetic field, in our DFT code (1 atoms): 52 s on 16 vCPUs (Intel Xeon).", "r²SCAN with spin–orbit coupling Fermi sheets at 295 K, with their orbits in a magnetic field, in our DFT code (1 atoms): 66 s on 16 vCPUs (Intel Xeon).", "r²SCAN phonons and their Hall coefficient, in our DFT code (1 atoms): 109 s on 32 vCPUs (Intel Xeon).", "PBEsol relaxation of the crystal, with a search for lower electronic states, in our DFT code (1 atoms): 14 s on 32 vCPUs (AMD EPYC).", "PBEsol phonons and their Hall coefficient, in our DFT code (1 atoms): 136 s on 32 vCPUs (Intel Xeon).", "RPBE relaxation of the crystal, with a search for lower electronic states, in our DFT code (1 atoms): 15 s on 32 vCPUs (AMD EPYC).", "RPBE phonons and their Hall coefficient, in our DFT code (1 atoms): 57 s on 32 vCPUs (AMD EPYC)."]}